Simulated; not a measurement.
{"title": "A matched pair for the selective deposition of Mn: Mn(EtCp)₂, with SiMe₃(NMe₂) as the inhibitor, on TiN(100) and on SiO₂", "precursor": "Mn(EtCp)₂ [bis(ethylcyclopentadienyl)manganese]", "inhibitor": "SiMe₃(NMe₂) [(dimethylamino)trimethylsilane]", "co-reactant": "H₂ [hydrogen]", "series": ["Selective deposition: each precursor, after SiMe₃(NMe₂) [(dimethylamino)trimethylsilane], on two surfaces. The first is bare TiN(100), and the second is amorphous SiO₂ with 4.1 OH per nm²"], "method": "Plane-wave PAW DFT, on periodic slabs. Learned potentials quenched any glass and proposed the poses and paths, and r²SCAN+rVV10 refined the lowest, so it gives the structures, bond lengths and charges. The other functionals' energies are single points on those structures, with hybrids only where the slab has a gap. A lower pose or path may exist, and only a few sorts of first reaction were searched. On a layer those were up to three sorts at what is left of the surface, and one attack on the inhibitor.", "known_errors": "Such calculations failed our test of whether they predict a measured selectivity. A kinetic rule, which we fixed beforehand, turned their energies into a call of growth on one surface, on the other, or with no selectivity. It was right for 22 of 50 published cases (44%), where always saying “no selectivity” is right for 25. Of the 25 selective cases it got 6 and had 3 backwards, and it called 9 of the other 25 selective. Where all the functionals agreed it was right for 19 of 38. On 24 further cases it got 11, as does that same guess. This tests the slabs, the energies and that rule together, and says nothing of any one energy's accuracy. The simpler comparisons of rates that are given here weren't tested themselves, and neither they nor the methods' agreement should be read as a forecast of whether or where a film grows. Each surface is one small, ideal patch, which is taken to stay as it is. A rate is that of the most reactive site that was found, however scarce, so a face with few such sites can seem as reactive as one with many. Steps, grain boundaries, dirt, later reactions, the precursor's decomposition in the gas and the growth of nuclei are left out, so a ratio of first steps' rates isn't a film's selectivity. This method's transition states missed our check against measurements: r²SCAN+rVV10 put 18 of 19, mostly of small molecules on silicon and metals, lower against the gas than experiments do, and was off by 0.38 eV on average (76% of their mean size, or 3.7 decades in a rate at 250 °C), and rev-vdW-DF2 by 0.30 eV (59%). A second check judged r²SCAN+rVV10's mean errors by pass marks that we fixed beforehand. Its measurements are mostly of small molecules, and its desorptions mostly of weakly bound ones, near 200 K. The 55 free-energy barriers to desorption from metals were 22% off, mostly too high, which passes, but is no better than guessing one value for all (rev-vdW-DF2 was 30% off, mostly too low, and misses). Without Au and Ag r²SCAN+rVV10's error is 32%, which would miss. The 31 on bare oxides and graphite were 18% off, which passes (rev-vdW-DF2 was 29% off, and misses). The 20 prefactors of desorption were 1.5 decades off, mostly too high, which only just passes, but is no better than guessing one value for all. The 16 free-energy barriers to a first reaction on metals were 26% off, mostly too low, which misses (rev-vdW-DF2 was 26% off, mostly too low, and misses). The 14 free-energy barriers to a layer's decomposition on metals were 51% off, mostly too high, which misses, and is no better than guessing one value for all (rev-vdW-DF2 was 50% off, and misses). The worst was four times too high, in a perfect layer that left its fragments no free site, and 3 more layers gave no value. The 10 chances that a precursor reacts at a collision were 4.2 decades off, too high in 8, which misses, and is no better than guessing one value for all (rev-vdW-DF2 was 4.0 decades off, too high in 8, and misses). About half of those references are our estimates from the dose that saturates a face, whereas the calculation is for its best site. The 12 chances that H₂ or CH₄ reacts at a collision with a metal were 1.6 decades off, too high in 12, which passes (rev-vdW-DF2 was 1.0 decades off, too high in 10, and passes). The 43 full layers' densities were 27% off, which misses. On metals the outcome was right for 42 of 43 molecules that react on heating, and 18 of 27 that leave whole, which misses. Another 5 of its slowest cases hadn't ended. No rate was checked for a precursor of Mo, Ru or Hf, on a native oxide, or for any precursor on a layer. The SiO₂ slab isn't in its lowest form. The values here count from the slab as it was prepared, unless they say otherwise.", "definitions": "Energies are electronic ones, in eV, with no zero-point term. A binding energy, a top and a reaction energy count from the surface and the molecule apart, and are negative where they lie lower. A reaction's top is its highest saddle, or what stands in for one, and its products may lie higher still. Its barrier is that top above the whole molecule's bound state, as it's given. No barrier was searched between that state and the gas or a path's start, so the desorption barrier is taken as the binding's size. A reaction's values are those of the site where its path was followed, and its product may lie lower at another. A table of the fastest reaction's rates takes each method's own fastest at each temperature. But on a layer each reaction's way in from the gas was followed too, and gives the top where it's the harder step. A layer's loss counts from the intact layer, with any co-reactant apart. It's that of one of the better-held molecules, so a weaker one may go sooner, and the last ones later. A method that has no value for it is given r²SCAN+rVV10's in the fates. Those and the uptakes are a freshly dosed layer's, before any co-reactant. A star marks what is bound to the surface, and ·H a molecule or ligand that has taken up a hydrogen.", "rates": {"about": "Rates are by transition-state theory, from each named method's energies on r²SCAN+rVV10's structures, with a value for each temperature. The spread is the range of the methods' logarithms. rev-vdW-DF2 and optB88-vdW are close kin, so their agreement shows little. Gases are ideal, with their translation, rigid rotation, symmetry number and spin. Calculated vibrations are r²SCAN+rVV10's harmonic ones, of the whole molecule and of the surface's light atoms that it engages. A small imaginary one counts as real, and any under 50 cm⁻¹ is raised to that. Estimated vibrations come from a rule of ours, which turns a gas's rigid motions into soft vibrations and is fitted to calculated ones, so their prefactors are only typical ones. On 919 calculated states, most of them outside that fit, it misses the free energy's thermal part by 12% on average (about 13-fold in a rate at 280 °C), and by far more with bulky ligands, so it's shifted to match a like calculated state where there is one. For a bulky precursor that is bonded or reacting on an insulator's layer, that shift instead comes from fits of ours to how tightly its structure is held, made on about 4,000 calculated states. With each face left out in turn, they miss those states' thermal part by 5% on average (about threefold in a rate at 250 °C). They're less sure in the most crowded states, and at a top that is no saddle. Every site is taken to cover 0.2 nm², to match the calculated one, to ignore its neighbours and to trap each molecule that strikes it while it's empty. Desorption follows from that by detailed balance. “At once” marks a constant over kT/h, about 10¹³ s⁻¹, where this theory fails and no spread is given. A reaction's rate is how fast an unreacted site is converted for good, if that were its only reaction. A product can fall back until its by-product leaves, or until a further step uses it up, which is assumed to take a second. Only the time that a site spends unreacted is counted, so a rate can exceed that step's. A layer's group that leaves as a molecule counts as lost only once it's in the gas. An H atom that splits off an arriving molecule on a metal is assumed not to return. The rate includes the wait for a molecule, so it can't exceed the collisions, and methods that all reach that limit may still differ on the barrier. Tunnelling, other conformers and a weakly bound molecule's free gliding are left out, so the spread isn't the whole error. These are single steps on an ideal face, and not rates of growth.", "celsius": [150, 250, 350], "pressures_Pa": {"precursor": 10, "inhibitor": 100, "co-reactant": 100}}, "surfaces": {"TiN(100)": {"is": "bare TiN(100)", "work_function_eV": {"r²SCAN+rVV10": 2.79}}, "SiO₂": {"is": "amorphous SiO₂ with 4.1 OH per nm²", "note": "This is one patch of 1.5 nm² of one glass, whose sites differ from each other and from other patches'. It has strained small rings, and hollows about 5 Å deep.", "slab's_band_edges_from_the_vacuum_eV": {"r²SCAN+rVV10": {"highest_filled": -8.15, "lowest_empty": -1.93}, "HSE06-D3(BJ)": {"highest_filled": -9.09, "lowest_empty": -1.75}}}}, "precursor_on_the_clean_surfaces": {"TiN(100)": {"cell": "1.16 nm², 104 atoms before the gas, 3×3 k-points and 510 eV", "doubts": ["Some of these results are doubtful; see the notes after them."], "whole_molecule": {"shortest_distances_Å": {"its Mn to the face's N": 1.99, "its C to the face's Ti": 2.59}, "its_most_stretched_bond": "Mn–C, by 91%", "bader_charge_of_the_bound_molecule_e": -0.35, "binding_energy_eV": {"r²SCAN+rVV10": -1.82, "rev-vdW-DF2": -1.76, "optB88-vdW": -2.03, "spread": "0.27 eV (15%)"}, "vibrations": "calculated"}, "fastest_reaction_by_r²SCAN+rVV10_at_250_C": {"doubts": ["Some of these results are doubtful; see the notes after them."], "sort": "scission of one of its C–H bonds on the face's metal atoms", "lengths_at_its_top_Å": {"C–H, parting": 1.69}, "bader_charge_of_the_gas's_atoms_at_its_end_e": -0.69, "vibrations": "calculated and estimated", "log10_prefactor_per_second_at_250_C": 12.3, "notes_on_the_results": {"doubts": ["By r²SCAN+rVV10 at 250 °C its H could return within a second, so its rate holds only if that H is carried off.", "Its product is only a shoulder just past the saddle, and no settled form of it was found.", "On its path the molecule comes near its periodic image, so the values include that contact."]}}, "other_reactions": [{"doubts": ["Some of these results are doubtful; see the notes after them."], "notes_on_the_results": {"doubts": ["One of its bonds parts where no saddle was located, so its saddle is that of another stage.", "On its path the molecule comes near its periodic image, so the values include that contact."]}}], "notes_on_the_results": {"doubts": ["The bound molecule comes within 2.7 Å of its periodic image, so its energy includes that contact.", "The bound molecule has a bond far longer than in the gas (Mn–C, by 91%), so it's only loosely called whole. Its binding, and the barriers that count from it, are those of a molecule that has already opened or partly come apart."]}}}, "inhibitor_on_the_clean_surfaces": {"TiN(100)": {"cell": "1.16 nm², 104 atoms before the gas, 3×3 k-points and 510 eV", "whole_molecule": {"shortest_distances_Å": {"its N to the face's Ti": 2.53}, "its_most_stretched_bond": "Si–N, by 3%", "bader_charge_of_the_bound_molecule_e": -0.07, "binding_energy_eV": {"r²SCAN+rVV10": -1.21, "rev-vdW-DF2": -0.98, "optB88-vdW": -1.16, "spread": "0.23 eV (19%)"}, "vibrations": "calculated", "desorption": {"log10_prefactor_per_second_at_250_C": 19.3, "log10_rate_constant_per_second": {"r²SCAN+rVV10": [6.1, 8.7, 10.4], "rev-vdW-DF2": [8.9, 10.9, 12.2], "optB88-vdW": [6.8, 9.2, 10.8], "spread": [2.8]}}}, "fastest_reaction_by_r²SCAN+rVV10_at_250_C": {"equation": "SiMe₃(NMe₂) → C₅H₁₄NSi* + H*, by C–H scission, on the face's metal atoms", "doubts": ["Some of these results are doubtful; see the notes after them."], "sort": "scission of one of its C–H bonds on the face's metal atoms", "lengths_at_its_top_Å": {"C–H, parting": 1.67}, "bader_charge_of_the_gas's_atoms_at_its_end_e": -1.1, "barrier_eV": {"r²SCAN+rVV10": 1.55, "rev-vdW-DF2": 1.55, "optB88-vdW": 1.56, "spread": "0.01 eV (1%)"}, "top_eV": {"r²SCAN+rVV10": 0.33, "rev-vdW-DF2": 0.57, "optB88-vdW": 0.41, "spread": "0.24 eV (73%)"}, "vibrations": "calculated", "log10_prefactor_per_second_at_250_C": 12.3, "notes_on_the_results": {"doubts": ["By r²SCAN+rVV10 at 250 °C its H could return within a second, so its rate holds only if that H is carried off."]}}, "log10_rate_of_the_fastest_reaction_per_site_per_second": {"r²SCAN+rVV10": [-4.5, -4.0], "rev-vdW-DF2": [-7.8, -6.7, -5.9], "optB88-vdW": [-5.9, -4.6]}, "other_reactions": [{"equation": "SiMe₃(NMe₂) → C₅H₁₄NSi* + H*, by C–H scission, with the H going to the face's N", "notes_on_the_results": {"doubts": ["At 250 °C its product mostly falls back."]}}, {"equation": "SiMe₃(NMe₂) → SiMe₃* + NMe₂*", "r²SCAN+rVV10": {"top_eV": 0.04}, "notes_on_the_results": {"doubts": ["At 250 °C its product mostly falls back."]}}]}, "SiO₂": {"cell": "1.45 nm², 101 atoms before the gas, 1×1 k-points and 540 eV", "whole_molecule": {"shortest_distances_Å": {"its N to the face's H": 1.61}, "its_most_stretched_bond": "Si–N, by 3%", "bader_charge_of_the_bound_molecule_e": 0.12, "binding_energy_eV": {"r²SCAN+rVV10": -1.08, "rev-vdW-DF2": -1.06, "optB88-vdW": -1.3, "HSE06-D3(BJ)": -1.18, "ωB97M-V": -1.06, "spread": "0.24 eV (22%)"}, "vibrations": "calculated", "desorption": {"log10_prefactor_per_second_at_250_C": 18.4, "log10_rate_constant_per_second": {"r²SCAN+rVV10": [6.5, 8.8, 10.3], "rev-vdW-DF2": [6.8, 9.0, 10.5], "optB88-vdW": [4.0, 6.7, 8.6], "HSE06-D3(BJ)": [5.4, 7.9, 9.6], "ωB97M-V": [6.9, 9.1, 10.6], "spread": [2.4, 2.0]}}}, "fastest_reaction_by_r²SCAN+rVV10_at_250_C": {"equation": "O–H* + SiMe₃(NMe₂) → O–SiMe₃* + HNMe₂", "doubts": ["Some of these results are doubtful; see the notes after them."], "sort": "exchange of its NMe₂ with the face's O–H", "lengths_at_its_top_Å": {"O–H, parting": 2.16, "H–N, forming": 1.02, "Si–O, forming": 1.93}, "reaction_energy_with_the_by_product_in_the_gas_eV": {"r²SCAN+rVV10": -0.99, "rev-vdW-DF2": -0.92, "optB88-vdW": -1.02, "HSE06-D3(BJ)": -1.01, "ωB97M-V": -1.0, "spread": "0.10 eV (10%)"}, "desorption_barrier_of_the_by_product_eV": {"r²SCAN+rVV10": 0.51, "rev-vdW-DF2": 0.47, "optB88-vdW": 0.66, "HSE06-D3(BJ)": 0.54, "ωB97M-V": 0.54, "spread": "0.19 eV (37%)"}, "vibrations": "calculated", "log10_prefactor_per_second_at_250_C": 12.1, "notes_on_the_results": {"doubts": ["An approximate top stands in for its transition state, so its rate is rough.", "Its top is a saddle that a separate search of ours found, and wasn't converged again here."]}}, "log10_rate_of_the_fastest_reaction_per_site_per_second": {"r²SCAN+rVV10": [4.4, 3.3, 2.6], "rev-vdW-DF2": [3.8, 2.8], "optB88-vdW": [5.2, 5.1, 4.4], "HSE06-D3(BJ)": [4.1, 3.3, 2.6], "ωB97M-V": [4.8, 3.7]}}}, "inhibitor_layers": {"TiN(100)": {"form": "a layer of SiC₅H₁₄N from SiMe₃(NMe₂), held by C–Ti and N–Ti bonds (SiMe₃(NMe₂) → SiC₅H₁₄N* + ½ H₂)", "doubts": ["Some of these results are doubtful; see the notes after them."], "molecules_in_the_cell": 4, "height_Å": 5.5, "bonds_to_the_face": {"C–Ti": {"for_each_molecule": 1.0, "mean_Å": 2.22}, "N–Ti": {"for_each_molecule": 1.0, "mean_Å": 2.41}}, "share_of_the_face_hidden_from_above": 0.92, "widest_opening_from_above_Å": 1.5, "widest_opening_with_one_missing_Å": 5.3, "energy_of_adding_the_first_eV": {"r²SCAN+rVV10": -0.99, "rev-vdW-DF2": -0.67, "optB88-vdW": -0.88, "spread": "0.32 eV (32%)"}, "notes_on_the_results": {"doubts": ["By r²SCAN+rVV10 this form wouldn't be taken up in 100 s at 100 Pa and then stay for a second, between 100 and 300 °C, so the layer may not form.", "The program warned of the cell with 1 molecule (density in vacuum).", "The program warned of the cell with 2 molecules (density in vacuum).", "The program warned of the cell with 3 molecules (density in vacuum).", "The program warned of the cell with 4 molecules (density in vacuum).", "The program warned of the cell with 5 molecules (density in vacuum).", "The program warned of the layer with a hole (density in vacuum)."]}}, "SiO₂": {"form": "a layer of SiC₃H₉ from SiMe₃(NMe₂), held by Si–O bonds, in place of some of the face's H (SiMe₃(NMe₂) + H* → SiC₃H₉* + C₂H₇N)", "molecules_in_the_cell": 4, "molecules_per_nm2": 2.8, "height_Å": 3.1, "bonds_to_the_face": {"Si–O": {"for_each_molecule": 1.0, "mean_Å": 1.67}}, "share_of_the_face_hidden_from_above": 0.79, "widest_opening_from_above_Å": 3.2, "widest_opening_with_one_missing_Å": 5.1, "face's_protons_left_in_the_cell": {"O–H": 2}, "energy_of_adding_the_first_eV": {"r²SCAN+rVV10": -1.06, "rev-vdW-DF2": -0.97, "optB88-vdW": -1.11, "HSE06-D3(BJ)": -1.12, "ωB97M-V": -1.06, "spread": "0.15 eV (14%)"}, "loss_by_heat": {"equation": "C₃H₉OSi* + H* → C₃H₁₀OSi", "doubts": ["Some of these results are doubtful; see the notes after them."], "reaction_energy_with_the_by_product_in_the_gas_eV": {"r²SCAN+rVV10": 2.16, "rev-vdW-DF2": 1.95, "optB88-vdW": 2.21, "HSE06-D3(BJ)": 2.31, "ωB97M-V": 2.17, "spread": "0.36 eV (17%)"}, "vibrations": "calculated and estimated", "log10_rate_per_molecule_per_second": {"r²SCAN+rVV10": [-5.6, -1.4, 1.1], "rev-vdW-DF2": [-3.7, -0.4, 1.9], "optB88-vdW": [-6.0, -1.5], "HSE06-D3(BJ)": [-7.2, -2.5, 0.2], "ωB97M-V": [-5.7, -1.7, 0.8]}, "notes_on_the_results": {"doubts": ["Its top has no imaginary vibration among the atoms that were moved, so it's very flat, or needs more of the face to move.", "A path with a saddle 0.28 eV lower was passed over, for its poorer product or its other stages.", "The step C₃H₉OSi* + H* → C₃H₁₀OSi uses up a cell's 2 remaining acidic H, so by itself it can take at most 2 of its 4 molecules, and only thins the layer.", "The layer is crowded, in that its weakest molecule gains 0.4 eV less than a lone one in r²SCAN+rVV10. Any one molecule's loss can relieve that, so a fast loss may only thin the layer."]}}, "loss_by_H₂": {"equation": "C₃H₉Si* + H₂ → C₃H₁₀Si + H*", "doubts": ["Some of these results are doubtful; see the notes after them."], "reaction_energy_with_the_by_product_in_the_gas_eV": {"rev-vdW-DF2": 1.13, "optB88-vdW": 1.4, "HSE06-D3(BJ)": 1.21, "ωB97M-V": 1.29}, "vibrations": "calculated", "log10_rate_per_molecule_per_second": {"rev-vdW-DF2": [-24.9, -19.4, -15.7], "optB88-vdW": [-25.6, -20.0, -16.1], "HSE06-D3(BJ)": [-25.7, -16.2], "ωB97M-V": [-27.4, -21.4, -17.4]}, "notes_on_the_results": {"doubts": ["The layer is crowded, in that its weakest molecule gains 0.4 eV less than a lone one in r²SCAN+rVV10. Any one molecule's loss can relieve that, so a fast loss may only thin the layer."]}}}}, "precursor_on_a_full_layer": {"TiN(100)": "It wasn't calculated, since this layer isn't shown to stay at any of these temperatures, by any of the methods."}, "precursor_on_a_layer_with_one_molecule_missing": {"TiN(100)": "It wasn't calculated, since this layer isn't shown to stay at any of these temperatures, by any of the methods."}}